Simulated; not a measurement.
{"formula": "Li2CuMgF6", "space_group": "P1", "property": "band gap", "method": {"name": "HSE06, without phonons or spin–orbit coupling", "program": "dft", "known_error": "In our tests on 44 magnetic insulators of 3d metals, HSE06 missed the measured gap, mostly an edge of absorption, by 0.7 eV on average, and was usually too wide."}, "notes": ["The least direct gap is taken within one spin.", "Excitations within a partly filled d shell can absorb light far below this gap.", "Coordinates of k are in the reciprocal axes of the conventional cell.", "The remaining notes are on the crystal's structure and ground state.", "r²SCAN can choose the wrong magnetic order, or give one to a crystal that really has none."], "caution": "The crystal's structure or ground state is in some doubt; see the notes after the results.", "structure": {"cell": {"a": 4.931, "b": 5.063, "c": 5.296, "alpha": 63.79, "beta": 89.76, "gamma": 61.97}, "sites": [["Li", "1a", 0, 0, 0], ["Li", "1a", 0.4949, 0.9857, 0.5051], ["Cu", "1a", 0.7153, 0.5604, 0.1238], ["Mg", "1a", 0.2126, 0.5594, 0.622], ["F", "1a", 0.1367, 0.0201, 0.3415], ["F", "1a", 0.2874, 0.0963, 0.8058], ["F", "1a", 0.456, 0.424, 0.3501], ["F", "1a", 0.608, 0.4399, 0.8535], ["F", "1a", 0.8115, 0.7345, 0.3437], ["F", "1a", 0.9346, 0.7354, 0.8515]], "relaxed_in": "r²SCAN", "starting_structure": "a calculated one from the Alexandria database"}, "values": {"band_gap_eV": 4.86, "gap_type": "indirect, but nearly direct", "valence_top_at": "zone-boundary point k = (0, 0.5, 0.5)", "conduction_bottom_at": "zone-boundary point k = (0.5, 0, −0.5)", "least_direct_gap_eV": 4.87, "least_direct_gap_at": "zone-boundary point k = (0, 0.5, 0.5)", "sizes_of_the_largest_moments_within_atomic_spheres_μB": {"Cu": 0.83}}, "ground_state": {"method": "r²SCAN", "program": "dft", "energy_above_hull_meV_per_atom": 26, "band_gap_eV": 1.4, "magnetic_order": "ferromagnetic", "kind_of_order_is_decided_in_this_method": false}, "notes_on_the_results": {"notes": ["Both edges belong to the minority spin.", "The remaining notes are on the crystal's structure and ground state.", "The magnetic order is undecided, since the lowest states are too close to rank with confidence.", "The gap depends on the order: in r²SCAN and on the same k-points, another state, with opposed spins and no net moment, has a gap that is 0.05 eV wider."]}, "run_times": {"this_property": ["HSE06 single point with band energies (10 atoms, 80 k-points, bands at 5 k-points, spin-polarised): 25 s on 16 vCPUs (AMD EPYC)."]}}